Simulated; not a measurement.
{"formula": "SrSnSe2", "space_group": "Cm", "property": "shifts of the vibrations at Γ with pressure", "method": {"name": "harmonic modes at Γ, from force constants by displacements in r²SCAN+rVV10, in cells with 2% less and more volume, with the shape and atoms relaxed", "program": "The DFT code, with our own scripts for the modes and their slopes", "known_error": "In our tests on 14 insulators without moments, half of 62 measured slopes, all under 10 cm⁻¹ per GPa, were met within 0.4, and nine in ten within 1.1."}, "notes": ["A Grüneisen parameter is −d ln ν/d ln V, and a slope is that times the frequency over the bulk modulus, both at zero pressure and 0 K.", "A line whose frequency is imaginary or zero is given no shift.", "In our tests, two codes' Grüneisen parameters differed by up to 0.15 for lines above 170 cm⁻¹, and mostly by up to 0.4 for those from 90 to 150, and none under 90 was compared. For a line near 90 cm⁻¹ that pressure softens fast, they were −5.9 and −4.4.", "Polar modes are taken at their transverse frequencies.", "The cell's angles change too, so the axes' changes needn't add up to the volume's.", "A negative frequency is an imaginary one.", "Wavevectors q are in the reciprocal axes of the conventional cell.", "The values leave out spin–orbit coupling."], "caution": "Some of these results are doubtful; see the notes after them.", "structure": {"cell": {"a": 6.189, "b": 6.137, "c": 6.192, "beta": 89.62}, "sites": [["Sr", "2a", 0, 0, 0], ["Sn", "2a", 0.4827, 0, 0.5201], ["Se", "2a", 0.0305, 0, 0.5023], ["Se", "2a", 0.4986, 0, 0.9703]], "relaxed_in": "r²SCAN+rVV10", "starting_structure": "a calculated one from the Alexandria database"}, "values": {"highest_mode_slope_cm-1_per_GPa": null, "highest_mode_gruneisen_parameter": null, "least_gruneisen_parameter_of_modes_from_50_cm-1": null, "modes": [{"frequency_cm-1": -29, "symmetry": "A″", "allowed_in": "Raman and infrared", "gruneisen_parameter": null, "slope_cm-1_per_GPa": null, "kinetic_energy_and_motion": "Se 64%, Sn 36%; stretches Sn–Se"}, {"frequency_cm-1": 54, "symmetry": "A′", "allowed_in": "Raman and infrared", "gruneisen_parameter": null, "slope_cm-1_per_GPa": null, "kinetic_energy_and_motion": "Se 43%, Sr 32%, Sn 25%"}, {"frequency_cm-1": 55, "symmetry": "A″", "allowed_in": "Raman and infrared", "gruneisen_parameter": null, "slope_cm-1_per_GPa": null, "kinetic_energy_and_motion": "Se 36%, Sr 32%, Sn 32%"}, {"frequency_cm-1": 83, "symmetry": "A′", "allowed_in": "Raman and infrared", "gruneisen_parameter": null, "slope_cm-1_per_GPa": null, "kinetic_energy_and_motion": "Se 45%, Sr 37%, Sn 18%"}, {"frequency_cm-1": 102, "symmetry": "A′", "allowed_in": "Raman and infrared", "gruneisen_parameter": null, "slope_cm-1_per_GPa": null, "kinetic_energy_and_motion": "Se 56%, Sn 43%; stretches Sn–Se"}, {"frequency_cm-1": 115, "symmetry": "A′", "allowed_in": "Raman and infrared", "gruneisen_parameter": null, "slope_cm-1_per_GPa": null, "kinetic_energy_and_motion": "Se 51%, Sn 47%; stretches Sn–Se"}, {"frequency_cm-1": 153, "symmetry": "A′", "allowed_in": "Raman and infrared", "gruneisen_parameter": null, "slope_cm-1_per_GPa": null, "kinetic_energy_and_motion": "Se 56%, Sr 43%"}, {"frequency_cm-1": 161, "symmetry": "A′", "allowed_in": "Raman and infrared", "gruneisen_parameter": null, "slope_cm-1_per_GPa": null, "kinetic_energy_and_motion": "Se 61%, Sr 38%"}, {"frequency_cm-1": 162, "symmetry": "A″", "allowed_in": "Raman and infrared", "gruneisen_parameter": null, "slope_cm-1_per_GPa": null, "kinetic_energy_and_motion": "Se 56%, Sr 44%"}], "bulk_modulus_GPa": 38, "percent_change_of_axes_for_1_percent_of_volume": {"a": 0.36, "b": 0.28, "c": 0.36}}, "ground_state": {"method": "r²SCAN+rVV10", "program": "dft", "energy_above_hull_meV_per_atom": 18, "magnetic_order": "none"}, "notes_on_the_results": {"notes": ["An imaginary frequency means that in r²SCAN+rVV10 the crystal would distort along that vibration. Moving the atoms along the vibration at 29i cm⁻¹ would lower the space group to P1.", "No shift counts as a value, since the structure is unstable as calculated.", "Its harmonic spectrum, by frozen waves, has a mode of 65i cm⁻¹ at the zone-boundary point q = (1, 0, 0), so the crystal may distort at 0 K, and all of this is for the undistorted structure.", "The remaining notes are on the crystal's structure and ground state.", "At its size, the gap in r²SCAN+rVV10 is typically 20 to 40% too narrow, by our tests, and can be under half the real one."]}, "run_times": {"this_property": ["r²SCAN+rVV10 relaxation in a fixed cell, 9 runs (4 atoms, 300 k-points): from 8 s (2 steps) to 18 s (4 steps) on 16 vCPUs (AMD EPYC), summing to 98 s.", "r²SCAN+rVV10 finite-difference Γ-point phonons with their ground state, 4 runs (4 atoms): from 77 s (300 k-points) to 5.8 min (1,280 k-points) on 16 vCPUs (Intel Xeon), summing to 15 min.", "Together these used 4.3 vCPU-hours."]}}